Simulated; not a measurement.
{"formula": "Ba2Sn2Ge", "space_group": "C2/m", "property": "Mössbauer parameters", "of": {"nucleus": "119Sn"}, "method": {"name": "r²SCAN", "program": "dft", "known_error": "In our tests its isomer shifts missed 27 measured ones by 0.12 mm/s on average, and its splittings were typically a quarter off, and too large for tin(II)."}, "notes": ["The parameters are for atoms at rest. Velocities are for the γ ray of 23.87 keV. The splitting has the sign of eQVzz, for the excited level's tabulated quadrupole moment Q of −132 mb (Stone, IAEA, INDC(NDS)-0833, 2021). A site's number counts its element's sites in the structure's order.", "The isomer shift is against CaSnO₃ or SnO₂, from the density at the nucleus by a straight line that is fitted to the measured shifts of 27 sites. How well it ranks similar crystals hasn't been tested.", "Spin–orbit coupling is left out, which can move the gradients at and beside Sn. In our tests it moved some heavy elements' by next to nothing, and Bi's in Bi₂Se₃ by over half.", "Where the asymmetry is near 1, the signs and Vzz's axis say little."], "structure": {"cell": {"a": 12.808, "b": 5.184, "c": 11.587, "beta": 116.84}, "sites": [["Ba", "4i", 0.0069, 0, 0.165], ["Ba", "4i", 0.1818, 0, 0.6127], ["Sn", "4i", 0.3073, 0, 0.9429], ["Sn", "4i", 0.4755, 0, 0.6152], ["Ge", "4i", 0.2913, 0, 0.1732]], "relaxed_in": "r²SCAN", "starting_structure": "a calculated one from the Alexandria database"}, "values": {"sites": {"Sn1": {"isomer_shift_mm_per_s": 2.36, "quadrupole_splitting_mm_per_s": 1.82, "Vzz_1e21_V_per_m2": -19.6, "asymmetry": 0.87, "Vzz_axis": "at 88° to its shortest bond (to Ge)"}, "Sn2": {"isomer_shift_mm_per_s": 2.07, "quadrupole_splitting_mm_per_s": 1.99, "Vzz_1e21_V_per_m2": -23.1, "asymmetry": 0.47, "Vzz_axis": "along b"}}, "mean_isomer_shift_mm_per_s": 2.21}, "ground_state": {"method": "r²SCAN", "program": "dft", "energy_above_hull_meV_per_atom": 114, "magnetic_order": "none"}, "notes_on_the_results": {"notes": ["By Löwdin's projections, Sn1's valence shell holds 1.46 s and 2.58 p electrons, of which the p orbital along the axis of Vzz holds 1.07 electrons, and the two across it 0.76 each on average; Sn2's valence shell holds 1.40 s and 2.88 p electrons, of which the p orbital along the axis of Vzz holds 1.17 electrons, and the two across it 0.86 each on average. These counts move charge from anions to cations, so they compare only between sites with like neighbours, and to about 0.03 electron. In our tests such counts followed large changes of a gradient, but not always those of about 10%. In a few test crystals an s electron was worth about +3.6 mm/s of shift, and a p electron −0.4."]}, "run_times": {"this_property": ["r²SCAN single point with electric field gradients, 2 runs (10 atoms): 19 s (540 k-points) and 32 s (1,200 k-points) on 16 vCPUs (AMD EPYC).", "r²SCAN single point (10 atoms, 288 k-points): 17 s on 16 vCPUs (AMD EPYC).", "Together these used 18 vCPU-minutes."]}}